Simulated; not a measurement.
{"formula": "BeO", "crystal": "BeO", "space_group": "P6_3mc", "property": "how much a point defect lowers the lattice thermal conductivity", "of": {"defect": "Cr on Be's site", "site": "2b (0.3333, 0.6667, 0.0001)", "charge": -1, "unpaired_electrons": 5, "guest's_distance_from_that_site_in_r²SCAN_Å": 0.09, "masses_amu": {"Cr": 52.0, "Be": 9.0}, "1e20_per_cm3_as_percent_of_the_atoms": 0.069}, "series": ["Defects on Be's site in BeO, at a charge of −1, as scatterers of heat", "Cr on Be's site in BeO, at each charge, as a scatterer of heat", "Cr on Be's site in different crystals, at a charge of −1, as a scatterer of heat"], "method": {"programs": "VASP 6.6.1 for the forces, phono3py 4.13 for three-phonon scattering and the Boltzmann equation, FourPhonon 1.3 for four-phonon scattering, and our own scripts for the sum over the three lowest branches, isotope scattering (by Tamura's formula), relaxations, force constants and T-matrix", "steps": ["The defect's spin and starting structure were taken from a separate search of ours in VASP, among several structures.", "It was relaxed in r²SCAN in supercells of 72 and 192 sites, and from r²SCAN's structure in HSE06 and in PBEsol in 72, each at that method's own lattice constants, in a uniform background charge, with its spin held. Since one k-point can distort a defect in the small supercell, r²SCAN relaxed it there with 3 symmetric ones, and the force that one alone then leaves was taken out of the other two methods' relaxations. Its distances and stretching constants are given for the large supercell in r²SCAN, and for the small one in the other two. ", "In each of those, force constants were calculated for the guest and its first neighbours, and for any far-moved or spin-bearing atoms and their neighbours, by moves of ±0.02 Å, with symmetry used for equivalent atoms. In r²SCAN's small supercell that was done for the nearest 18 atoms, out to about the second neighbours, and every method takes the outer ones' part from there. HSE06 and PBEsol take the change from the small supercell to the large one from r²SCAN. Further out, to about 7 Å, the change in the force constants comes from the defect's strain and the pure crystal's third-order constants.", "Each phonon's rate of scattering is the T-matrix's, which holds to all orders for one defect in an endless crystal (after Mingo and others, 2010). It's averaged over the defect's orientations, multiplied by the concentration, and added to the phonon's other rates. A rate that is given for a frequency is a weighted mean over the phonons within about 12% of it, each scaled to it as the fourth power (or within about 20% and as the square, for the pure crystal's). So near a sharp resonance it can be far from the rate at that very frequency. Mass and bonds interfere, so their separate parts don't add up to the whole. A resonance here is a frequency at which one scattering channel's phase shift rises through an odd multiple of π/2, where that channel scatters as strongly as it can. It may be sharp or very broad, and is counted only if the shift goes on by at least 0.1π before it falls back. The shifts are found with the crystal's spectrum smoothed over about 0.2% of its highest frequency, so a resonance that needs a sharper feature of that spectrum, such as a flat band's edge, isn't counted. In 200 tests on coarser grids of frequencies and wavevectors, 96% gave the same result within 3%. In the others the lowest resonance moved by up to 60%, or was found on only one grid.", "The pure crystal was relaxed in each method, at 0 K and with no thermal expansion. HSE06's was relaxed in r²SCAN with the hybrid's change in the forces and stress added, as found in a supercell of 72 atoms.", "Its harmonic force constants come from moving each atom by ±0.02 Å, in r²SCAN in a supercell of 192 atoms. HSE06's and PBEsol's are those, plus the method's own difference from r²SCAN in 72 atoms. Each supercell has one k-point, away from Γ, and a cutoff of 420 eV. The dipoles' long-range part has VASP's Born charges in PBEsol, and the electronic permittivity in r²SCAN from our DFT code. It's multiplied by 0.97 in HSE06 and 0.87 in PBEsol, as fitted to their distant force constants.", "Its third- and fourth-order constants were fitted to the forces in small, randomly shaken supercells, in r²SCAN and in PBEsol. HSE06 has no fit of its own. It takes r²SCAN's, with the third order multiplied by 1.06, the ratio of the two methods' cubic forces in one shaken supercell.", "The conductivity is the lattice's alone, with three-phonon, four-phonon and natural isotope scattering, and is a mean over directions unless one is named. Relaxation times were summed over a mesh of 10,625 wavevectors, except in the three lowest branches, which our own script summed over 6,000 distinct ones that crowd towards Γ. There the three- and four-phonon rates are interpolated, with the three-phonon ones near Γ calculated on meshes two and four times as fine. For longer waves than were calculated, both are taken to fall as the square of the frequency. What the full solution of the Boltzmann equation adds to the relaxation times' result was taken from a mesh of 2,025 wavevectors, and the tunnelling between branches was added."], "known_error": "This method missed our pass mark against measurements at 300 K. For 11 impurities that give few free carriers, r²SCAN's added thermal resistivity is typically off by a factor of 1.6, either way, where the mark was 1.5. The worst three are off by 2.5 to 3, and the conductivity itself typically by 22%. Of 21 pairs of their samples that differ clearly, 15 are in the right order. A twelfth impurity gave no result. No oxide is in that check. It's much worse for dopants that give free carriers. For five in Si, 3C-SiC and GaN, the measured added resistivity is typically four times r²SCAN's, and can be far more, probably because the carriers' own scattering is left out. So these values aren't those of a crystal with that many free carriers. The change in the force constants is cut off beyond the nearest atoms, in every method alike. Against r²SCAN's own forces for a frozen sound wave, on ten dopants, that put the bonds' part of the scattering off by about 10% in the middle of the acoustic band, and by a typical factor of 1.5 (2.7 at worst) at the lowest frequencies tested, either way. Against published calculations of 12 defects, r²SCAN's added resistivity is within 40% for nine. For three shallow dopants it's about two to four times smaller than theirs, which we haven't explained."}, "results": {"r²SCAN": {"mean_conductivity_at_300_K_without_free_carriers_W_per_m_K": {"pure": 348, "1e17 per cm³": 347, "1e18 per cm³": 340, "1e19 per cm³": 290, "1e20 per cm³": 142, "1e21 per cm³": 36.9}, "defects_per_cm3_that_lower_it_by": {"a tenth": 5.2e+18, "half": 6.4e+19}, "with_1e20_defects_per_cm3": {"fall_at_300_K_percent": 59, "added_thermal_resistivity_at_300_K_m_K_per_kW": 4.2, "conductivity_at_300_K_with_part_of_the_scattering_W_per_m_K": {"the change of mass alone": 192, "the change of the bonds alone": 161}, "other_conductivities_W_per_m_K": {"across c, at 300 K": {"pure": 346, "with_defects": 139}, "along c, at 300 K": {"pure": 353, "with_defects": 148}, "at 200 K": {"pure": 692, "with_defects": 180}, "at 400 K": {"pure": 228, "with_defects": 118}, "at 600 K": {"pure": 131, "with_defects": 86.1}, "with boundaries that limit free paths to 20 nm, at 300 K": {"pure": 55.0, "with_defects": 41.1}, "with boundaries that limit free paths to 100 nm, at 300 K": {"pure": 155, "with_defects": 82.5}, "with boundaries that limit free paths to 1000 nm, at 300 K": {"pure": 291, "with_defects": 119}}, "below_which_half_of_the_heat_is_carried_by_relaxation_times_at_300_K": {"frequency_THz": {"pure": 11}, "free_path_nm": {"pure": 87}}, "mean_scattering_rates_of_phonons_at_300_K_per_ns": {"3 THz": {"by_the_defects": 11, "by_their_mass_alone": 1.6, "by_their_bonds_alone": 1.1, "in_the_pure_crystal": 11}, "4 THz": {"by_the_defects": 430, "by_their_mass_alone": 7.4, "by_their_bonds_alone": 4.5, "in_the_pure_crystal": 22}, "6 THz": {"by_the_defects": 68, "by_their_mass_alone": 150, "by_their_bonds_alone": 110, "in_the_pure_crystal": 56}, "8 THz": {"by_the_defects": 66, "by_their_mass_alone": 160, "by_their_bonds_alone": 160, "in_the_pure_crystal": 85}, "12 THz": {"by_the_defects": 130, "by_their_mass_alone": 53, "by_their_bonds_alone": 120, "in_the_pure_crystal": 73}, "16 THz": {"by_the_defects": 150, "by_their_mass_alone": 69, "by_their_bonds_alone": 140, "in_the_pure_crystal": 89}}}, "lowest_resonance": {"frequency_THz": 3.9}, "the_guest's_neighbours": [{"to": "1 O", "distance_Å": 1.96, "stretching_constant_eV_per_Å2": 10.8}, {"to": "3 O", "distance_Å": 2.01, "stretching_constant_eV_per_Å2": 9.9}], "Be's_neighbours_in_the_pure_crystal": [{"to": "3 O", "distance_Å": 1.64, "stretching_constant_eV_per_Å2": 5.0}, {"to": "1 O", "distance_Å": 1.65, "stretching_constant_eV_per_Å2": 4.6}], "principal_stiffnesses_against_moving_that_atom_alone_eV_per_Å2": {"Cr": [12.4, 12.4, 17.2], "Be in the pure crystal": [15.8, 16.9, 16.9]}}, "HSE06": {"mean_conductivity_at_300_K_without_free_carriers_W_per_m_K": {"pure": 377, "1e17 per cm³": 376, "1e18 per cm³": 368, "1e19 per cm³": 314, "1e20 per cm³": 153, "1e21 per cm³": 40.1}, "defects_per_cm3_that_lower_it_by": {"a tenth": 5.1e+18, "half": 6.4e+19}, "with_1e20_defects_per_cm3": {"fall_at_300_K_percent": 59, "added_thermal_resistivity_at_300_K_m_K_per_kW": 3.9, "conductivity_at_300_K_with_part_of_the_scattering_W_per_m_K": {"the change of mass alone": 202, "the change of the bonds alone": 172}, "other_conductivities_W_per_m_K": {"across c, at 300 K": {"pure": 374, "with_defects": 150}, "along c, at 300 K": {"pure": 385, "with_defects": 161}, "at 200 K": {"pure": 749, "with_defects": 195}, "at 400 K": {"pure": 249, "with_defects": 128}, "at 600 K": {"pure": 146, "with_defects": 94.7}, "with boundaries that limit free paths to 20 nm, at 300 K": {"pure": 56.8, "with_defects": 42.7}, "with boundaries that limit free paths to 100 nm, at 300 K": {"pure": 162, "with_defects": 87.1}, "with boundaries that limit free paths to 1000 nm, at 300 K": {"pure": 312, "with_defects": 127}}, "below_which_half_of_the_heat_is_carried_by_relaxation_times_at_300_K": {"frequency_THz": {"pure": 11}, "free_path_nm": {"pure": 92}}, "mean_scattering_rates_of_phonons_at_300_K_per_ns": {"3 THz": {"by_the_defects": 11, "by_their_mass_alone": 1.5, "by_their_bonds_alone": 1.1}, "4 THz": {"by_the_defects": 470, "by_their_mass_alone": 6.9, "by_their_bonds_alone": 4.6, "in_the_pure_crystal": 22}, "6 THz": {"by_the_defects": 61, "by_their_mass_alone": 130, "by_their_bonds_alone": 110, "in_the_pure_crystal": 51}, "8 THz": {"by_the_defects": 63, "by_their_mass_alone": 180, "by_their_bonds_alone": 170, "in_the_pure_crystal": 75}, "12 THz": {"by_the_defects": 120, "by_their_mass_alone": 53, "by_their_bonds_alone": 120, "in_the_pure_crystal": 73}, "16 THz": {"by_the_defects": 150, "by_their_mass_alone": 77, "by_their_bonds_alone": 140, "in_the_pure_crystal": 85}}}, "lowest_resonance": {"frequency_THz": 3.9}, "the_guest's_neighbours": [{"to": "1 O"}, {"to": "3 O", "distance_Å": 1.99, "stretching_constant_eV_per_Å2": 10.8}], "Be's_neighbours_in_the_pure_crystal": [{"to": "3 O", "distance_Å": 1.64, "stretching_constant_eV_per_Å2": 5.5}, {"to": "1 O", "distance_Å": 1.65, "stretching_constant_eV_per_Å2": 5.1}], "principal_stiffnesses_against_moving_that_atom_alone_eV_per_Å2": {"Cr": [12.8, 12.8, 15.5], "Be in the pure crystal": [16.7, 17.8, 17.8]}}, "PBEsol": {"mean_conductivity_at_300_K_without_free_carriers_W_per_m_K": {"pure": 366, "1e17 per cm³": 366, "1e18 per cm³": 358, "1e19 per cm³": 306, "1e20 per cm³": 152, "1e21 per cm³": 41.3}, "defects_per_cm3_that_lower_it_by": {"a tenth": 5.2e+18, "half": 6.6e+19}, "with_1e20_defects_per_cm3": {"fall_at_300_K_percent": 59, "added_thermal_resistivity_at_300_K_m_K_per_kW": 3.9, "conductivity_at_300_K_with_part_of_the_scattering_W_per_m_K": {"the change of mass alone": 196, "the change of the bonds alone": 173}, "other_conductivities_W_per_m_K": {"across c, at 300 K": {"pure": 362, "with_defects": 148}, "along c, at 300 K": {"pure": 376, "with_defects": 160}, "at 200 K": {"pure": 738, "with_defects": 197}, "at 400 K": {"pure": 241, "with_defects": 126}, "at 600 K": {"pure": 140, "with_defects": 91.8}, "with boundaries that limit free paths to 20 nm, at 300 K": {"pure": 55.7, "with_defects": 41.7}, "with boundaries that limit free paths to 100 nm, at 300 K": {"pure": 158, "with_defects": 84.3}, "with boundaries that limit free paths to 1000 nm, at 300 K": {"pure": 301, "with_defects": 123}}, "below_which_half_of_the_heat_is_carried_by_relaxation_times_at_300_K": {"frequency_THz": {"pure": 10}, "free_path_nm": {"pure": 91}}, "mean_scattering_rates_of_phonons_at_300_K_per_ns": {"3 THz": {"by_the_defects": 11, "by_their_mass_alone": 1.8, "by_their_bonds_alone": 1.1}, "4 THz": {"by_the_defects": 430, "by_their_mass_alone": 8.3, "by_their_bonds_alone": 4.2, "in_the_pure_crystal": 22}, "6 THz": {"by_the_defects": 58, "by_their_mass_alone": 160, "by_their_bonds_alone": 97, "in_the_pure_crystal": 49}, "8 THz": {"by_the_defects": 70, "by_their_mass_alone": 140, "by_their_bonds_alone": 150, "in_the_pure_crystal": 70}, "12 THz": {"by_the_defects": 130, "by_their_mass_alone": 57, "by_their_bonds_alone": 130, "in_the_pure_crystal": 74}, "16 THz": {"by_the_defects": 150, "by_their_mass_alone": 78, "by_their_bonds_alone": 140, "in_the_pure_crystal": 94}}}, "lowest_resonance": {"frequency_THz": 3.9}, "the_guest's_neighbours": [{"to": "1 O"}, {"to": "3 O", "distance_Å": 1.99, "stretching_constant_eV_per_Å2": 10.0}], "Be's_neighbours_in_the_pure_crystal": [{"to": "3 O", "distance_Å": 1.65, "stretching_constant_eV_per_Å2": 5.6}, {"to": "1 O", "distance_Å": 1.65, "stretching_constant_eV_per_Å2": 5.1}], "principal_stiffnesses_against_moving_that_atom_alone_eV_per_Å2": {"Cr": [11.8, 11.8, 15.9], "Be in the pure crystal": [16.0, 17.0, 17.0]}}}, "structure": {"host": {"cell_in_Å": {"r²SCAN": {"a": 2.693, "c": 4.374}, "HSE06": {"a": 2.684, "c": 4.36}, "PBEsol": {"a": 2.694, "c": 4.376}}, "sites_in_r²SCAN": [["Be", "2b", 0.3333, 0.6667, 0.0001], ["O", "2b", 0.3333, 0.6667, 0.3779]], "starting_structure": "a measured one from the Crystallography Open Database"}, "the_guest's_place_in_r²SCAN_as_fractions_of_the_cell": [0.335, 0.667, 0.02], "nearby_atoms_in_r²SCAN_in_Å_from_the_guest_with_x_along_a_and_y_in_the_plane_of_a_and_b": [["Cr", 0.0, 0.0, 0.0], ["O", 0.0, 0.0, 1.96], ["O", 1.61, -0.93, -0.76], ["O", 0.0, 1.86, -0.76], ["O", -1.61, -0.93, -0.76], ["Be", 1.36, -0.79, 2.17], ["Be", 0.0, 1.57, 2.17], ["Be", -1.36, -0.79, 2.17], ["Be", 2.71, -0.02, -0.1], ["Be", 1.34, 2.36, -0.1], ["Be", -1.34, 2.36, -0.1], ["Be", 1.37, -2.34, -0.1], ["Be", -2.72, -0.02, -0.1], ["Be", -1.37, -2.34, -0.1], ["O", 0.0, 0.0, -2.8], ["Be", 1.39, -0.8, -2.31], ["Be", 0.0, 1.6, -2.31], ["Be", -1.39, -0.8, -2.31]]}, "notes": {"on all the methods": ["These values are for this defect alone, spread at random, with no clusters or precipitates. The higher concentrations may be far more than the crystal can dissolve.", "A charged defect comes with free carriers or with other defects that balance its charge, and their own scattering is left out, as is any heat that carriers conduct. For a shallow dopant, the free carriers can scatter more than the dopant does.", "The charge's pull on the ions is included only within the supercell. In 16 tests in r²SCAN, carrying it on to 11 Å by Coulomb's law typically raised the added resistivity by about 10% (from −4 to +21%), so it's probably a little low here, unless other charges screen that pull. The rates at the lowest frequencies typically rose by half, and at most nearly threefold, while some others fell. In 56 more tests it moved the lowest resonance by over 10% in about a tenth, and at most by a factor of two.", "Scattering by the defect's spin, or by its hopping between equivalent distortions, is left out.", "Spin–orbit coupling is left out.", "In r²SCAN, the added resistivity at 1e20 per cm³ changes by 1.1% without the finest mesh of wavevectors, by relaxation times, and by 4.8% if the second neighbours' own force constants come from the strain alone.", "The pure crystal's own force constants and scattering rates were calculated once beforehand, in 112 core-hours, which the runs below leave out.", "VASP prints its BRMIX warning once in a charged cell's first, rough run, since that starts from neutral atoms' density. That one is harmless."]}, "run_times": ["r²SCAN relaxation in VASP, 2 runs (72 to 192 atoms): 1,062 to 1,212 s each on 32 vCPUs (AMD EPYC, Intel Xeon).", "r²SCAN relaxation in VASP (72 atoms): 94 s on 16 vCPUs (Intel Xeon).", "r²SCAN force constants in VASP (72 atoms): 2,046 s on 16 vCPUs (AMD EPYC).", "the change in the force constants, and the supercell's stability, 4 runs: 2 s each on 4 vCPUs (AMD EPYC).", "r²SCAN force constants in VASP, 4 runs (192 atoms): 884 to 3,463 s each on 32 vCPUs (AMD EPYC, Intel Xeon).", "the T-matrix, and the Boltzmann equation in phono3py, 3 runs: 234 to 306 s each on 16 vCPUs (AMD EPYC, Intel Xeon).", "the scattering's phase shifts, for any resonances, 3 runs: 59 to 61 s each on 16 vCPUs (AMD EPYC, Intel Xeon).", "HSE06 relaxation in VASP (72 atoms): 712 s on 16 vCPUs (AMD EPYC).", "HSE06 single point, with the orbitals' phases, in VASP (72 atoms): 254 s on 16 vCPUs (AMD EPYC).", "HSE06 force constants in VASP, 2 runs (72 atoms): 746 to 2,652 s each on 16 vCPUs (AMD EPYC).", "PBEsol relaxation in VASP (72 atoms): 104 s on 16 vCPUs (AMD EPYC).", "PBEsol force constants in VASP (72 atoms): 526 s on 16 vCPUs (AMD EPYC)."]}